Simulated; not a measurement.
{"material": "amorphous Ti₅₈Hf₃₁Sr₁₁ oxide", "family": "amorphous high-κ oxides", "design": {"base": "Ti", "second": "Hf", "second_percent": 31, "third": "Sr", "third_percent": 11, "fourth": null, "fourth_percent": 0, "nitrogen": 0}, "nominal_atomic_percent": {"Hf": 10.73, "O": 65.4, "Sr": 3.81, "Ti": 20.07}, "method": "One cell of this glass, which learned potentials quenched from the melt and DFT then relaxed. One cell's values scatter about the glass's. Springs kept the hot anions from pairing. So fast a quench leaves more disorder than a real glass has, and the composition may really crystallise or unmix. VASP then calculated the cells in r²SCAN+rVV10 at one k-point, without spin. A cell counts as relaxed if no force is over 0.15 eV/Å. A learned potential proposes how the ions follow a strain or a field, and directions in which it slides are pinned. That can leave one cell's modulus a fifth too high. The moduli are Voigt's averages, an upper bound. Neighbours are counted within 1.32 times the cation's usual distance to its three nearest anions, and their means are over the cations. The mean bond length averages each kind of bond's median. The formation energy is from the elements' crystals and molecules, whose runs had their own cutoff and k-meshes, with no correction. The electrons' responses are plain r²SCAN's. The spectrum is of independent electrons on a finer mesh, with the empty bands raised by HSE06's shift. Tauc's line is fitted where α is 30,000 to 200,000 per cm, and no gap is given where it ends well below the cells' lowest transitions. The index is at 633 nm, from ε∞ in a finite field, with that spectrum's dispersion.", "check_against_measurements": {"summary": "Against measurements on dense films and bulk glasses of oxides and oxynitrides, this method's mean error, and its root-mean-square error in a change, were: density 1% low and 5% (45 cases); Young's modulus 18% low and 21% (29 cases); index 1% high and 3% (34 cases); dielectric constant κ 3% low and 37% (76 cases); Tauc gap 13% low and 23% (31 cases, and 1 with no value). Over amorphous materials of all sorts, they were 1% high and 2% for 50 bond lengths, and 1% high and 13% for 53 coordination numbers. No formation energy or thermal conductivity was compared.", "properties": {"density": {"bar": "met", "least_change_taken_as_resolved": "12%"}, "Young's modulus": {"bar": "missed, with an error in a change of 21% (23% among films), against a bar of 11% and 64% for predicting no change", "least_change_taken_as_resolved": "26%"}, "refractive index": {"bar": "missed, with an error in a change of 4.1% among films, against a bar of 3.5% and 19% for predicting no change", "least_change_taken_as_resolved": "7%"}, "dielectric constant κ": {"bar": "missed, with an error in a change of 37% (45% among films), against a bar of 15% and 90% for predicting no change", "least_change_taken_as_resolved": "57%"}, "Tauc gap": {"bar": "missed, with an error in a change of 23%, against a bar of 9% and 39% for predicting no change", "least_change_taken_as_resolved": "26%"}, "mean bond length": {"bar": "missed, with an error in a change of 2.7% among films, against a bar of 2% and 22% for predicting no change", "least_change_taken_as_resolved": "4%"}, "mean coordination number": {"bar": "missed, with an error in a change of 13% (15% among films), against a bar of 10% and 69% for predicting no change", "least_change_taken_as_resolved": "17%"}}}, "atoms_in_the_cell": {"Hf": 11, "O": 66, "Sr": 4, "Ti": 20}, "density_g_per_cm3": 5.812, "youngs_modulus_gpa": 122.452, "mean_coordination": 6.057, "mean_bond_length_angstrom": 2.085, "formation_energy_ev_per_atom": -3.482, "static_dielectric_constant": 20.044, "refractive_index": 2.189, "tauc_gap_ev": 4.252, "bulk_modulus_gpa": 110.793, "shear_modulus_gpa": 46.532, "electronic_dielectric_constant": 4.575, "hse06_gap_between_levels_at_gamma_ev": 4.195, "failures": [], "structure_from_the_learned_potential": {"cubic_cell_side_angstrom": 10.725, "positions_angstrom": {"Hf": [[4.336, 0.432, 0.807], [8.589, 2.976, 5.154], [10.113, 5.856, 0.036], [7.999, 4.489, 8.453], [6.979, 1.354, 8.375], [2.222, 9.928, 6.701], [6.579, 2.462, 2.24], [5.033, 6.835, 7.267], [1.192, 2.501, 5.477], [5.367, 2.152, 5.537], [2.577, 6.924, 4.395]], "O": [[5.515, 0.487, 9.801], [9.098, 4.107, 10.281], [0.074, 7.646, 9.831], [6.685, 8.811, 3.571], [6.177, 6.091, 3.242], [9.059, 2.534, 8.349], [1.412, 9.855, 2.51], [3.285, 4.993, 3.271], [2.454, 3.827, 1.084], [4.328, 9.789, 2.541], [0.668, 6.334, 4.438], [7.226, 2.227, 6.46], [3.693, 8.549, 7.459], [3.868, 9.42, 10.463], [8.396, 9.433, 5.456], [3.515, 5.703, 8.095], [2.981, 7.386, 2.599], [8.186, 1.927, 1.171], [2.538, 1.177, 0.038], [3.393, 0.162, 8.067], [3.203, 1.175, 2.597], [4.241, 6.384, 5.363], [0.096, 2.557, 0.989], [10.059, 1.679, 5.939], [6.354, 6.381, 10.649], [8.882, 4.508, 6.583], [9.47, 7.132, 6.344], [1.593, 2.876, 3.47], [8.309, 0.631, 9.864], [1.669, 0.409, 4.946], [7.547, 3.757, 3.594], [8.551, 8.593, 8.433], [0.544, 9.349, 7.593], [4.611, 0.199, 4.936], [9.524, 8.262, 3.459], [1.176, 4.112, 6.761], [0.178, 1.445, 9.593], [6.822, 3.117, 9.319], [3.253, 2.533, 5.917], [9.73, 4.701, 2.171], [9.503, 1.993, 3.465], [8.705, 6.662, 1.407], [7.2, 8.903, 0.253], [6.115, 10.394, 7.43], [8.643, 0.159, 7.487], [6.264, 0.362, 1.798], [6.752, 4.259, 1.291], [0.729, 6.497, 1.535], [3.577, 6.224, 0.328], [9.463, 10.223, 1.407], [10.417, 3.95, 4.709], [4.897, 3.114, 3.612], [1.39, 1.273, 7.263], [6.355, 5.576, 8.085], [5.904, 8.174, 8.656], [2.685, 3.233, 8.967], [2.515, 8.805, 4.981], [8.654, 6.095, 4.107], [5.695, 4.227, 5.67], [4.773, 2.488, 1.139], [0.737, 6.394, 7.466], [6.756, 1.304, 4.083], [6.691, 7.71, 6.133], [5.026, 2.113, 7.621], [8.803, 6.267, 9.175], [0.943, 4.811, 9.849]], "Sr": [[5.212, 7.757, 1.519], [4.934, 4.408, 10.056], [0.84, 9.816, 0.147], [10.096, 10.46, 3.893]], "Ti": [[3.322, 2.975, 2.532], [10.576, 3.198, 2.771], [9.286, 2.287, 10.445], [10.361, 5.599, 5.993], [7.918, 10.566, 0.747], [7.315, 7.5, 9.796], [7.895, 7.834, 4.655], [2.69, 10.284, 3.553], [4.694, 9.678, 8.834], [5.07, 5.02, 4.244], [10.07, 6.691, 2.976], [1.849, 5.038, 8.237], [7.697, 5.275, 2.38], [7.515, 9.271, 7.074], [10.107, 1.147, 7.764], [2.506, 5.814, 1.558], [5.804, 10.398, 3.633], [10.25, 7.831, 8.094], [1.563, 2.619, 10.472], [3.223, 1.992, 7.717]]}}, "structure_relaxed_by_dft": {"cubic_cell_side_angstrom": 10.732, "positions_angstrom": {"Hf": [[4.335, 0.435, 0.817], [8.604, 3.01, 5.177], [10.127, 5.871, 0.02], [8.006, 4.507, 8.46], [6.981, 1.367, 8.369], [2.234, 9.93, 6.688], [6.58, 2.45, 2.256], [5.038, 6.872, 7.268], [1.199, 2.496, 5.477], [5.358, 2.143, 5.541], [2.59, 6.912, 4.391]], "O": [[5.516, 0.489, 9.812], [9.09, 4.126, 10.294], [0.069, 7.65, 9.843], [6.69, 8.794, 3.584], [6.15, 6.071, 3.221], [9.057, 2.548, 8.356], [1.414, 9.87, 2.495], [3.283, 5.001, 3.287], [2.466, 3.831, 1.091], [4.33, 9.787, 2.546], [0.675, 6.342, 4.459], [7.235, 2.218, 6.451], [3.715, 8.573, 7.432], [3.846, 9.449, 10.479], [8.435, 9.454, 5.441], [3.513, 5.728, 8.093], [2.988, 7.391, 2.589], [8.184, 1.932, 1.174], [2.548, 1.214, 0.049], [3.384, 0.157, 8.076], [3.207, 1.167, 2.606], [4.255, 6.393, 5.371], [0.084, 2.579, 0.989], [10.062, 1.715, 5.962], [6.389, 6.362, 10.687], [8.904, 4.528, 6.599], [9.514, 7.145, 6.335], [1.599, 2.869, 3.481], [8.317, 0.652, 9.861], [1.657, 0.409, 4.949], [7.536, 3.758, 3.606], [8.545, 8.583, 8.416], [0.562, 9.331, 7.586], [4.588, 0.185, 4.946], [9.535, 8.261, 3.444], [1.2, 4.135, 6.739], [0.179, 1.479, 9.596], [6.824, 3.127, 9.315], [3.258, 2.516, 5.92], [9.711, 4.686, 2.211], [9.494, 2.006, 3.485], [8.731, 6.642, 1.4], [7.209, 8.908, 0.223], [6.127, 10.391, 7.447], [8.66, 0.166, 7.492], [6.262, 0.351, 1.8], [6.747, 4.236, 1.289], [0.72, 6.462, 1.544], [3.581, 6.225, 0.318], [9.471, 10.25, 1.373], [10.439, 3.956, 4.718], [4.886, 3.108, 3.631], [1.386, 1.278, 7.271], [6.368, 5.614, 8.102], [5.852, 8.167, 8.709], [2.694, 3.245, 8.962], [2.526, 8.802, 4.968], [8.637, 6.11, 4.105], [5.692, 4.21, 5.695], [4.779, 2.484, 1.159], [0.714, 6.369, 7.512], [6.722, 1.287, 4.082], [6.71, 7.737, 6.147], [5.032, 2.092, 7.622], [8.817, 6.277, 9.166], [0.939, 4.781, 9.856]], "Sr": [[5.214, 7.765, 1.507], [4.941, 4.4, 10.073], [0.884, 9.809, 0.129], [10.104, 10.47, 3.862]], "Ti": [[3.321, 2.969, 2.541], [10.577, 3.199, 2.781], [9.281, 2.309, 10.461], [10.415, 5.586, 6.008], [7.911, 10.574, 0.724], [7.303, 7.486, 9.782], [7.916, 7.843, 4.671], [2.689, 10.285, 3.561], [4.694, 9.699, 8.847], [5.073, 5.013, 4.262], [10.062, 6.674, 2.98], [1.864, 5.032, 8.247], [7.684, 5.261, 2.366], [7.557, 9.314, 7.06], [10.122, 1.17, 7.778], [2.515, 5.829, 1.565], [5.79, 10.381, 3.648], [10.254, 7.834, 8.085], [1.564, 2.656, 10.481], [3.228, 1.988, 7.716]]}}, "run_times": ["melt and quench on the learned potential PET-MAD-S 1.6 (with VASP's single points, to correct its pressure), 6 runs (98 to 101 atoms): 6,459 to 10,129 s each on 4 vCPUs (AMD EPYC).", "r²SCAN+rVV10 relaxation in VASP, 6 runs (98 to 101 atoms): 394 to 1,583 s each on 16 vCPUs (AMD EPYC, Intel Xeon).", "r²SCAN response to a field in VASP, 4 runs (98 to 101 atoms): 783 to 2,538 s each on 16 vCPUs (AMD EPYC).", "r²SCAN+rVV10 force constants in VASP, 4 runs (98 to 101 atoms): 408 to 2,420 s each on 16 vCPUs (AMD EPYC).", "r²SCAN+rVV10 elastic constants in VASP, 6 runs (98 to 101 atoms): 995 to 1,627 s each on 16 vCPUs (AMD EPYC).", "HSE06 levels in VASP, 4 runs (98 to 101 atoms): 134 to 337 s each on 16 vCPUs (AMD EPYC, Intel Xeon).", "r²SCAN optical spectrum in VASP, 4 runs (98 to 101 atoms): 531 to 1,030 s each on 16 vCPUs (AMD EPYC, Intel Xeon)."]}